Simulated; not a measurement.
{"formula": "W2Fe3Si", "space_group": "P6_3/mmc", "property": "magnetic moments under pressure", "method": {"name": "r²SCAN, from cells of slightly less and more volume with the shape and atoms relaxed, at 0 K", "program": "dft", "known_error": "In our tests of r²SCAN on three strongly magnetic metals, the net moment's fall with pressure was within 12% of the measured one in two of them, but three times too small in YFe₂, and in 29 crystals whose d ln m/d ln V was 1 or more, another meta-GGA found no magnetic order in half, and typically differed by a factor of two in the rest."}, "notes": ["The values leave out spin–orbit coupling.", "The remaining notes are on the crystal's structure and ground state.", "r²SCAN can give a metal moments that are too large, or that the real one lacks, and can choose the wrong order."], "structure": {"cell": {"a": 4.73, "c": 7.829}, "sites": [["W", "4f", "1/3", "2/3", 0.0641], ["Fe", "6h", 0.8303, 0.6606, 0.25], ["Si", "2a", 0, 0, 0]], "relaxed_in": "r²SCAN", "starting_structure": "a calculated one, made by putting other elements into a structure from the Materials Project or the Crystallography Open Database and relaxing it with the learned potential PET-OMat"}, "values": {"log_moment_slope_with_log_volume": 1.29, "hydrostatic_bulk_modulus_GPa": 237}, "ground_state": {"method": "r²SCAN", "program": "dft", "energy_above_hull_meV_per_atom": 0, "magnetic_order": "ferromagnetic"}, "notes_on_the_results": {"notes": ["With 2% less and more volume (steps of 0.02 in ln V), and the shape and atoms relaxed, in the same magnetic order, the pressure changes by +4.89 and −4.60 GPa, which is a bulk modulus of 237 GPa. Each 1% of volume changes a by 0.32% and c by 0.36%.", "The integral of the spin density's size, which is 1.39 μB per atom, changes by −2.79% when squeezed and by +2.37% when stretched, so d ln m/d ln V is 1.29. The net moment changes by −0.183 and +0.142 μB per formula unit."]}, "run_times": {"this_property": ["r²SCAN relaxation in a fixed cell, 5 runs (12 atoms, 847 k-points, spin-polarised): from 16 s (2 steps) to 27 s (3 steps) on 16 vCPUs (AMD EPYC), summing to 1.7 min."]}}